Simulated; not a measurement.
{"formula": "ZrV2", "space_group": "Fd-3m", "property": "sound speeds, the Debye temperature, and rough estimates of the thermal conductivity", "method": {"name": "Christoffel's equation for sound, starting from the crystal as relaxed in BEEF-vdW", "program": "VASP 6.6.1", "run_in": "BEEF-vdW", "by_quantity": ["Debye temperature, longitudinal speed of sound, transverse speed of sound: BEEF-vdW, from the elastic constants"], "in_general": "The elastic constants, from strained cells in the ground state's own method, give the speeds and the Debye temperature. Cahill's model gives the conductivity of a glass, and Slack's formula a rough one for the crystal, with no scattering calculated and the anharmonicity guessed from Poisson's ratio. In our test on 51 measured crystals, with r²SCAN's elastic constants, Slack's was typically off by a factor of 2.6, either way. The ground state's own program gives the stresses. Our own scripts fit the elastic constants to them, and apply the published formulas."}, "values": {"longitudinal_sound_speed_of_a_polycrystal_in_km/s": 4.85, "shear_sound_speed_of_a_polycrystal_in_km/s": 1.14, "Debye_mean_of_the_sound_speeds_in_km/s": 1.3, "highest_sound_speed_in_any_direction_in_km/s": 4.93, "lowest_sound_speed_in_any_direction_in_km/s": 1.0, "acoustic_impedance_of_a_polycrystal_in_MRayl": 31.1, "Debye_temperature_from_the_elastic_constants_in_K": 151, "least_lattice_thermal_conductivity_at_300_K_by_Cahill's_model_in_W/(m_K)": 0.55, "lattice_thermal_conductivity_at_300_K_by_Slack's_formula_in_W/(m_K)": null}, "structure": {"origin_choice": 2, "cell": {"a": 7.365}, "sites": [["Zr", "8a", 0.125, 0.125, 0.125], ["V", "16d", 0.5, 0.5, 0.5]], "relaxed_in": "BEEF-vdW", "starting_structure": "a measured one from the Crystallography Open Database"}, "notes_on_the_results": {"notes": ["Sound, from the elastic constants by VASP's BEEF-vdW: in a polycrystal 4.85 km/s lengthwise and 1.14 in shear, from a bulk modulus of 140 GPa, a shear modulus of 8.4 GPa and a density of 6.42 g/cm³. Its acoustic impedance is 31.1 MRayl.", "The three waves' speeds in km/s are 4.93, 1.00 and 1.00 along a. Over all directions they range from 1.00 to 4.93.", "Debye temperature: 151 K, from a mean speed of 1.30 km/s, which is over the single crystal's directions and weights the slowest waves most.", "Cahill's model gives 0.55 W/(m K) at 300 K for the conductivity that its lattice would have as a glass, which is roughly the least that it could have.", "In BEEF-vdW it is a metal, whose electrons carry and scatter heat, so Slack's estimate is left out."]}, "run_times": {"this_calculation": ["The learned potential PET-OMat, finite-difference Hessian to precondition DFT's relaxation, 2 runs (6 atoms): 6 to 7 s each on 4 vCPUs (Intel Xeon).", "VASP, BEEF-vdW relaxation in a fixed cell for the elastic constants, 2 runs (6 atoms, 13×13×13 k-mesh): 8.3 min (2 steps) and 8.5 min (3 steps) on 16 vCPUs (Intel Xeon).", "Together these used 4.5 vCPU-hours."]}}